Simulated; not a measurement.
{"material": "Li2PtGa", "structure_type": "space group F-43m", "space_group": "F-43m (216)", "method": "Plane-wave PAW DFT, on a perfect, fully ordered crystal. r²SCAN, PBEsol and RPBE each relaxed it at 0 K within its space group, and searched its primitive cell for a lower electronic or magnetic state. Each keeps its own lattice. The main method is r²SCAN, whose lattice and moments any further method takes, with no such search. Spin–orbit coupling is left out unless it's named. The linearised Boltzmann equation was solved with harmonic phonons and their couplings from density-functional perturbation theory. It leaves out thermal expansion, anharmonicity, defects, and scattering by other electrons or by spins. A mean resistivity is that of the mean conductivity. A mean free path is the Fermi surface's ρλ over the resistivity, unless it's weighted by the current.", "lab_check": "This method missed its lab check. At room temperature the main method differed from the measured phonon-limited resistivities of 10 compounds by a factor of 1.6 on average (7 too low). Studies of one compound can differ by 70%. It differed from 16 less certain values, most of which include defects' resistance, by a factor of 1.9 on average (15 too low).", "conventional_cell_by_method": {"r²SCAN": {"a_A": 6.0133}, "PBEsol": {"a_A": 5.9886}, "RPBE": {"a_A": 6.1318}}, "primitive_cell_in_r²SCAN": {"vectors_A": [[0.0, 3.0067, 3.0067], [3.0067, 0.0, 3.0067], [3.0067, 3.0067, 0.0]], "fractional_sites": [["Li", 0.0, 0.0, 0.0], ["Li", 0.25, 0.25, 0.25], ["Pt", 0.5, 0.5, 0.5], ["Ga", 0.75, 0.75, 0.75]]}, "by_method": {"r²SCAN": {"resistivity_uohm_cm": {"295 K": 8.53, "373 K": 11.0, "673 K": 20.3}, "at_295_K": {"mean_free_path_nm": 10.1, "current_weighted_mean_free_path_nm": 10.9}, "on_the_0_K_Fermi_surface": {"electron_phonon_coupling": 0.433, "transport_coupling": 0.442, "log_mean_phonon_meV": 13.1, "squared_plasma_energy_eV2": 57.1}}, "PBEsol": {"resistivity_uohm_cm": {"295 K": 8.26, "373 K": 10.7, "673 K": 19.6}, "at_295_K": {"mean_free_path_nm": 10.3, "current_weighted_mean_free_path_nm": 11.1}, "on_the_0_K_Fermi_surface": {"electron_phonon_coupling": 0.407, "transport_coupling": 0.415, "log_mean_phonon_meV": 13.0, "squared_plasma_energy_eV2": 55.2}}, "RPBE": {"resistivity_uohm_cm": {"295 K": 9.73, "373 K": 12.5, "673 K": 23.0}, "at_295_K": {"mean_free_path_nm": 9.27, "current_weighted_mean_free_path_nm": 9.91}, "on_the_0_K_Fermi_surface": {"electron_phonon_coupling": 0.431, "transport_coupling": 0.439, "log_mean_phonon_meV": 12.0, "squared_plasma_energy_eV2": 50.2}}, "r²SCAN with spin–orbit coupling": {"resistivity_uohm_cm": {"295 K": 9.02, "373 K": 11.7, "673 K": 21.5}, "at_295_K": {"mean_free_path_nm": 9.93, "current_weighted_mean_free_path_nm": 10.6}, "on_the_0_K_Fermi_surface": {"electron_phonon_coupling": 0.425, "transport_coupling": 0.434, "log_mean_phonon_meV": 13.3, "squared_plasma_energy_eV2": 53.3}}}, "mean_resistivity_at_295_K": {"range_across_methods_as_percent_of_their_mean": 17.0, "over_copper's_in_the_same_functional": {"r²SCAN": 5.14, "PBEsol": 5.1, "RPBE": 5.22, "r²SCAN with spin–orbit coupling": 5.44}}, "convergence_in_r²SCAN_at_295_K": {"meshes": {"electrons": [16, 16, 16], "phonons": [4, 4, 4], "scattering": [16, 16, 16]}, "compared_with": "only a scattering mesh of half the divisions", "largest_change_of_the_resistivity_along_an_axis_percent": -0.4}, "run_times": ["r²SCAN relaxation of the crystal, with a search for lower electronic states, in the DFT code (4 atoms): 26 s on 32 vCPUs (AMD EPYC).", "PBEsol relaxation of the crystal, with a search for lower electronic states, in the DFT code (4 atoms): 17 s on 32 vCPUs (AMD EPYC).", "RPBE relaxation of the crystal, with a search for lower electronic states, in the DFT code (4 atoms): 28 s on 32 vCPUs (AMD EPYC 9755).", "r²SCAN phonons and phonon-limited resistivity, in the DFT code, 2 runs (4 atoms): 570 to 765 s each on 32 vCPUs (Intel Xeon).", "PBEsol phonons and phonon-limited resistivity, in the DFT code, 2 runs (4 atoms): 137 s each on 32 vCPUs (AMD EPYC).", "RPBE phonons and phonon-limited resistivity, in the DFT code, 2 runs (4 atoms): 162 to 372 s each on 32 vCPUs (AMD EPYC, Intel Xeon).", "r²SCAN with spin–orbit coupling phonons and phonon-limited resistivity, in the DFT code, 2 runs (4 atoms): 1,239 to 1,911 s each on 32 vCPUs (Intel Xeon)."]}